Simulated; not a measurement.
{"formula": "MgAg2Ga6", "space_group": "P2_1/c", "property": "orbital make-up of the electronic states", "method": {"name": "r²SCAN, with Löwdin's projections of the states", "program": "our DFT code", "known_error": "In our tests on 61 crystals, our DFT code and VASP agreed within 0.05 eV on a centre and 1 point on a share nine times in ten, but another choice of orbitals often changes a share by 10 to 60% of itself, and typically moves a centre by 0.1 eV, or by 0.3 for an early metal's d and 0.7 for a metal's p."}, "notes": ["Our DFT code projects the states on free atoms' orbitals, made orthogonal by Löwdin's method, and our own script averages over energy, so counts and shares are approximate.", "A shell's centre is the mean energy of the middle 80% of its filled states, over all its element's atoms, and its marks are the means around their 10% and 90% points. Its count includes its share of the bonds, so a formally empty shell has one too.", "Energies are from the Fermi level, and states are counted down to −12 eV, or −17 for Ga 4s and Ga 4p. A shell may have gaps between its marks, so its centre is a mean and needn't be a level. Weight in a distant band can pull a mark far out, and the centre too.", "Densities of states are of both spins, and are converged to about 5%, except beside narrow peaks and in dips. Those at the Fermi level are averaged over about 0.1 eV, so beside a steep edge they take in its tail.", "The rest of the states lies in shells that aren't named, such as most elements' outer s, or in no orbital, as between the atoms. Most metals' empty p shells aren't projected on, so their neighbours' counts and shares take in part of that weight."], "structure": {"cell": {"a": 5.44, "b": 7.015, "c": 9.705, "beta": 115.48}, "sites": [["Mg", "2a", 0, 0, 0], ["Ag", "4e", 0.3585, 0.0895, 0.8521], ["Ga", "4e", 0.1339, 0.0681, 0.3214], ["Ga", "4e", 0.2602, 0.6184, 0.0849], ["Ga", "4e", 0.4977, 0.2203, 0.6202]], "relaxed_in": "r²SCAN", "starting_structure": "a calculated one from the Alexandria database"}, "values": {"filled_shells": {"Ag 4d": {"electrons_per_atom": 9.7, "centre_eV": -5.62, "lower_mark_eV": -6.6, "upper_mark_eV": -4.4}, "Ga 4s": {"electrons_per_atom": 1.3, "centre_eV": -5.87, "lower_mark_eV": -9.9, "upper_mark_eV": -1.4}, "Ga 4p": {"electrons_per_atom": 2.1, "centre_eV": -3.75, "lower_mark_eV": -8.5, "upper_mark_eV": -0.6}}, "states_at_the_fermi_level_per_eV_per_atom": 0.32, "mean_states_per_eV_per_atom_in_ranges_from_the_fermi_level": {"−1.5 to 0 eV": 0.35, "−0.3 to 0 eV": 0.32, "0 to 0.3 eV": 0.31, "0 to 1.5 eV": 0.33}, "shares_at_the_fermi_level_percent": {"Ga 4p": 65, "Ga 4s": 20, "Ag 4d": 5, "the rest": 10}, "states_at_the_fermi_level_per_eV_per_atom_of_its_element": {"Ag 4d": 0.065, "Ga 4s": 0.094, "Ga 4p": 0.31}}, "ground_state": {"method": "r²SCAN", "program": "our DFT code", "energy_above_hull_meV_per_atom": 107, "magnetic_order": "none"}, "notes_on_the_results": {"notes": ["Within 1.5 eV of the Fermi level the density of states, per eV and atom and averaged over about 0.1 eV, is highest (0.41) at −0.80 eV. Within 1.5 eV of the Fermi level it is lowest (0.29) at +0.15 eV."]}, "run_times": {"this_property": ["Our DFT code, r²SCAN single point with density of states (18 atoms, 140 k-points, 960-point k-mesh for the density of states): 48 s on 16 vCPUs (AMD EPYC)."]}}